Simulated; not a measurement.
{"formula": "C10H14S2", "space_group": "C2/c", "property": "spin–orbit splittings at the band edges", "method": {"name": "r²SCAN with spin–orbit coupling", "program": "dft", "known_error": "In our tests on 11 semiconductors with no atom heavier than tellurium, r²SCAN's split-off energies were typically 5% under the measured ones (in Carrier and Wei, arXiv:cond-mat/0403409), while its gaps are usually too narrow, and its spin splittings have had only one test against measurement (Sakano et al., arXiv:1205.3005)."}, "notes": ["The bands, and so the gap, were made self-consistent with spin–orbit coupling, with no atom moved.", "The crystal has an inversion, which with time reversal keeps every level twofold, so no band's spins are split.", "The remaining notes are on the crystal's structure and ground state.", "In a crystal of molecules, the gap in r²SCAN+rVV10 was typically 35 to 45% narrower than by G₀W₀ in our tests."], "values": {"r²SCAN_gap_without_the_coupling_eV": 3.26, "r²SCAN_gap_with_the_coupling_eV": 3.26, "valence_top_at": "Γ", "conduction_bottom_at": "Γ", "valence_spin_splitting_meV": 0, "valence_spin_splitting_coefficient_α_eV_Å": 0, "conduction_spin_splitting_meV": 0, "conduction_spin_splitting_coefficient_α_eV_Å": 0}, "structure": {"cell": {"a": 14.656, "b": 7.828, "c": 9.251, "beta": 110.45}, "sites": [["C", "8f", 0.0343, 0.065, 0.2137], ["C", "8f", 0.0353, 0.3753, 0.2146], ["C", "8f", 0.069, 0.2194, 0.1795], ["C", "8f", 0.0769, 0.4629, 0.6771], ["C", "8f", 0.2475, 0.4644, 0.422], ["H", "8f", 0.0207, 0.3662, 0.6287], ["H", "8f", 0.0612, 0.0542, 0.6842], ["H", "8f", 0.1121, 0.4888, 0.5929], ["H", "8f", 0.1232, 0.2207, 0.1242], ["H", "8f", 0.191, 0.0141, -0.0173], ["H", "8f", 0.2112, 0.3658, 0.4653], ["H", "8f", 0.227, 0.0904, 0.6657], ["S", "8f", 0.1658, 0.3596, 0.845]], "relaxed_in": "r²SCAN+rVV10", "starting_structure": "a measured one from the Crystallography Open Database"}, "ground_state": {"method": "r²SCAN+rVV10", "program": "dft", "energy_above_hull_meV_per_atom": 100, "magnetic_order": "none"}, "notes_on_the_results": {"notes": ["Without the coupling, neither edge is a threefold level that lies clear of the other bands, so no split-off energy is given."]}, "run_times": {"this_property": ["r²SCAN single point, 2 runs (52 atoms): 8 s (3×3×3 k-mesh) and 17 s (72 k-points) on 16 vCPUs (Intel Xeon).", "r²SCAN single point with band energies, 2 runs (52 atoms, 3×3×3 k-mesh): 5 s (bands at 5 k-points) and 19 s (bands at 64 k-points) on 16 vCPUs.", "r²SCAN+SOC single point with band energies (52 atoms, 3×3×3 k-mesh, with a search for the band edges over many further k-points): 22 s on 16 vCPUs (Intel Xeon).", "Together these used 19 vCPU-minutes."]}}